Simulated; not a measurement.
{"formula": "Cs2NaC6N9", "space_group": "P6_3/m", "property": "elastic stiffness", "method": {"name": "r²SCAN, from the stresses under strains of about 1% with the atoms relaxed, at 0 K", "program": "dft", "known_error": "In our tests of r²SCAN on semiconductors and insulators without moments, the bulk modulus was typically 6% from the measured one (167 crystals), and the shear modulus 4%, mostly too high (57)."}, "notes": ["The constants are the independent ones, in Voigt's notation, with x along a and y in the plane of a and b.", "The first three moduli are a polycrystal's, as Hill's means of Reuss's and Voigt's bounds, and they give the sound speeds and the Debye temperature. The hydrostatic bulk modulus is a single crystal's, in the limit of zero pressure. The minimum conductivity is Cahill's estimate of what vibrations alone would carry in the same solid fully disordered, at high temperature, and isn't the crystal's.", "An elastically stable crystal can still have unstable vibrations.", "The remaining notes are on the crystal's structure and ground state.", "The gap in r²SCAN is typically 20 to 30% too narrow, by our tests."], "values": {"bulk_modulus_GPa": 16.2, "shear_modulus_GPa": 6.4, "young_modulus_GPa": 16.9, "poisson_ratio": 0.33, "elastically_stable": true, "elastic_constants_GPa": {"C11": 23.5, "C12": 7.8, "C13": 11.2, "C33": 48.2, "C44": 3.4}, "density_g_per_cm3": 2.58, "hydrostatic_bulk_modulus_GPa": 15.2, "bulk_modulus_bounds_GPa": [15.2, 17.3], "shear_modulus_bounds_GPa": [5.5, 7.3], "universal_anisotropy_index": 1.8, "bulk_over_shear_modulus": 2.55, "young_moduli_along_x_y_z_GPa": [19.6, 19.6, 40.2], "linear_compressibilities_along_x_y_z_per_TPa": [29.4, 29.4, 7.08], "longitudinal_sound_speed_km_per_s": 3.09, "transverse_sound_speed_km_per_s": 1.57, "mean_sound_speed_km_per_s": 1.76, "debye_temperature_K": 202, "minimum_lattice_thermal_conductivity_W_per_m_K": 0.52}, "structure": {"cell": {"a": 7.01, "c": 14.721}, "sites": [["Cs", "4f", "1/3", "2/3", 0.0716], ["Na", "2b", 0, 0, 0], ["C", "12i", 0.1442, 0.3403, 0.6726], ["N", "6h", 0.357, 0.2907, 0.25], ["N", "12i", 0.13, 0.8025, 0.5984]], "relaxed_in": "r²SCAN", "starting_structure": "a calculated one from the Materials Project"}, "ground_state": {"method": "r²SCAN", "program": "dft", "energy_above_hull_meV_per_atom": 118, "magnetic_order": "none"}, "run_times": {"this_property": ["r²SCAN relaxation in a fixed cell for the elastic constants, 5 runs (36 atoms, 32 k-points): from 14 s (3 steps) to 37 s (6 steps) on 16 vCPUs (AMD EPYC), summing to 2.1 min."]}}